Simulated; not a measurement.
{"formula": "Mg2Pt4AlSi3", "space_group": "P-4m2", "property": "Bader charges", "method": {"name": "r²SCAN, with Bader's analysis of the density", "program": "our DFT code", "known_error": "In our tests on over 100 crystals, our DFT code's and VASP's mean charges of an element differed by 0.01 e in the median, and by about 0.3 e at most, in perchlorates, where our DFT code's match a calculation with all the electrons."}, "notes": ["Sites are numbered by element in the order of the structure's list, and are given only where an element's atoms differ by 0.05 e or more.", "A Bader charge is not an oxidation state: in a salt it's usually smaller, and in an alloy it also counts how the atoms share the space.", "Our own script averages the atoms' charges, and gives any maximum of the density on a bond between two like atoms of a non-metal or metalloid to those atoms.", "Electrons between the atoms, as in an electride, count as an atom's unless the density has a maximum there.", "The values leave out spin–orbit coupling."], "values": {"mean_charges_e": {"Mg": 1.66, "Pt": -1.99, "Al": 2.13, "Si": 0.84}, "charges_of_unlike_sites_e": {"Pt1": -1.19, "Pt2": -1.19, "Pt3": -2.78, "Si1": 0.53, "Si2": 0.99}, "mean_basin_volumes_Å3": {"Mg": 6.4, "Pt": 26.6, "Al": 5.4, "Si": 13.2}}, "structure": {"cell": {"a": 3.907, "c": 10.736}, "sites": [["Mg", "2g", 0, 0.5, 0.2582], ["Pt", "1a", 0, 0, 0], ["Pt", "1b", 0.5, 0.5, 0], ["Pt", "2g", 0, 0.5, 0.645], ["Al", "1c", 0.5, 0.5, 0.5], ["Si", "1d", 0, 0, 0.5], ["Si", "2g", 0, 0.5, 0.8621]], "relaxed_in": "r²SCAN", "starting_structure": "a calculated one from the Alexandria database"}, "ground_state": {"method": "r²SCAN", "program": "our DFT code", "energy_above_hull_meV_per_atom": 108, "magnetic_order": "none"}, "run_times": {"this_property": ["Our DFT code, r²SCAN single point with Bader charges (10 atoms, 588 k-points): 35 s on 4 vCPUs (Intel Xeon)."]}}